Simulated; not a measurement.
{"pair": "Mg–Ba", "atomic_numbers": [12, 56], "series": ["Short-range repulsion between Mg and another atom", "Short-range repulsion between Ba and another atom"], "about": "The energy of two neutral atoms as they're pushed together, over that of the separate atoms in the same method. It sets how an ion scatters and slows in plasma etching, sputtering and implantation. Each value is that of the lowest electronic state found with the nuclei at rest. A real collision can be too fast to stay in that state, and can eject electrons, and in a solid the neighbours change the last few eV.", "method": "All-electron calculations in PySCF, spin-unrestricted, with scalar relativity (spin-free X2C), Gaussian nuclei, density fitting and no spin–orbit coupling. The basis is Dyall's uncontracted all-electron triple-zeta one, to which we added even-tempered diffuse functions, and d and f functions in its gaps. It has no counterpoise correction. Of the functionals, r²SCAN is the main one, and only ωB97M-V has a term for dispersion.", "search": "At each distance r²SCAN searched the spins and the numbers of filled σ, π, δ and φ orbitals, in the like double-zeta basis, with real orbitals and the symmetry C2v. It moved one electron at a time, tried the neighbouring distances' configurations and orbitals, and tried opposite spins on the two atoms. The other methods ranked up to twelve of its configurations within 2 eV of its lowest, in that basis. Its own lowest few and each of theirs were then run in the triple-zeta basis, where each method gives its lowest. They all start from r²SCAN's orbitals, so they can miss a state that it puts higher or lacks, as where Hartree–Fock would part the two spins further, or slide into another of the same symmetry. No solution's stability was tested, so one may be a saddle point, and too high. For each free atom, up to eight within 2 eV were run in every method. A d-block atom was also run from every high-spin filling of its s and d orbitals, and of their hybrids. Under about 100 eV, Hartree–Fock then made a like search of its own for the pair, and gives the lower of its two results. MP2 and CCSD(T) weren't run on that search's states.", "correlated_methods": "CCSD(T) is unrestricted MP2 in the triple-zeta basis, plus the difference between CCSD(T) and MP2 in the double-zeta one, without its highest empty orbitals. For the pair it's the lowest over the configurations that are lowest in r²SCAN, ωB97M-V or MP2. A run with an amplitude over 0.6 has broken down, and isn't counted, for the pair or for an atom. CCSD(T) also needs the same Hartree–Fock determinant in both bases. So under 100 eV it isn't given where a jump in the difference between their MP2 correlation energies suggests otherwise, as at about 0.2% of points. MP2 and CCSD(T) correlate the outer 30 of the 68 electrons, and are given only at distances where a gap still lies between those and the rest. In MP2 tests of four heavy pairs that freeze shallow shells, that raised the repulsion by up to 4% at 20 to 110 eV, and by up to 16% at a few eV.", "formulas": "ZBL, Kr–C and Molière aren't calculations of this pair. They're the general screened Coulomb formulas that simulators of sputtering and implantation use, with the last two on Firsov's screening length, as in SDTrimSP's manual (Mutzke et al., report IPP 2019-02).", "numerical_checks": "A sample of 89 pairs was searched again, about twice as widely. Atoms with open d shells are the hardest to search, and there is one such atom in 39 of those pairs, and two in 14. Of the sample's 1845 distances, the second search was over 0.05 eV lower at 5 (at worst by 0.08 eV, for Mg–La at 2.2 Å, or 4% of its energy of 2.11 eV), and the first at 4 (at worst by 0.12 eV, for Br–Zr at 2 Å, or 7.1% of its energy of -1.67 eV). At 24 test geometries of 12 pairs, a much finer grid, exact integrals on the same density, and dropping fewer nearly dependent functions each moved r²SCAN's repulsion by at most 0.004 eV, and at most 0.7%.", "lab_check": "This sort of pair hasn't been checked against measurements, which we have only for pairs of noble gases. Pairs of noble gases missed our check against 26 curves of 14 pairs, which were fitted to the scattering of fast beams between 1954 and 1974, and mostly come from one review (Leonas, Sov. Phys. Usp. 15, 266 (1973)). At the middles of those curves, from 0.4 to 78 eV, r²SCAN's closest approach is off by a mean 5.4% (the mark was 5%, the signed mean is +3.7% and the worst 13%), CCSD(T)'s by 5.4% and the ZBL formula's by 9.7%. In its changes between pairs, of a mean 0.61 Å, r²SCAN is off by 21% (the mark was a third), with the right sign in 219 of the 222 over 0.1 Å.", "doubts": ["Some of these results are doubtful; see the notes after them."], "free_atoms_in_r²SCAN": {"Mg": {"spin": 0, "highest_filled_level_eV": -4.82}, "Ba": {"spin": 0, "highest_filled_level_eV": -3.21}}, "energies_eV": [{"distance_Å": 0.2, "r²SCAN": 11530.7, "LDA": 11511.5, "PBE0": 11528.2, "ωB97M-V": 11532.7, "Hartree–Fock": 11547.4, "MP2": 11541.9, "CCSD(T)": 11542.8, "ZBL": 11827.2, "Kr–C": 11434.1, "Molière": 11135.2}, {"distance_Å": 0.25, "r²SCAN": 7121.1, "LDA": 7104.2, "PBE0": 7119.1, "ωB97M-V": 7123.4, "Hartree–Fock": 7135.4, "MP2": 7130.0, "CCSD(T)": 7130.8, "ZBL": 7276.2, "Kr–C": 7074.5, "Molière": 7058.7}, {"distance_Å": 0.3, "r²SCAN": 4740.9, "LDA": 4726.3, "PBE0": 4739.8, "ωB97M-V": 4743.9, "Hartree–Fock": 4756.2, "MP2": 4750.5, "CCSD(T)": 4751.3, "ZBL": 4739.2, "Kr–C": 4633.0, "Molière": 4780.1}, {"distance_Å": 0.35, "r²SCAN": 3272.5, "LDA": 3259.5, "PBE0": 3271.6, "ωB97M-V": 3275.6, "Hartree–Fock": 3288.3, "MP2": 3282.1, "CCSD(T)": 3282.8, "ZBL": 3220.4, "Kr–C": 3159.1, "Molière": 3388.1}, {"distance_Å": 0.4, "r²SCAN": 2303.3, "LDA": 2291.7, "PBE0": 2302.6, "ωB97M-V": 2306.1, "Hartree–Fock": 2318.3, "MP2": 2311.9, "CCSD(T)": 2312.5, "ZBL": 2262.0, "Kr–C": 2221.4, "Molière": 2480.1}, {"distance_Å": 0.45, "r²SCAN": 1667.3, "LDA": 1656.6, "PBE0": 1667.0, "ωB97M-V": 1670.0, "Hartree–Fock": 1682.4, "MP2": 1675.8, "CCSD(T)": 1676.1, "ZBL": 1631.8, "Kr–C": 1601.0, "Molière": 1858.2}, {"distance_Å": 0.5, "r²SCAN": 1241.2, "LDA": 1232.1, "PBE0": 1241.4, "ωB97M-V": 1244.0, "Hartree–Fock": 1255.6, "MP2": 1247.9, "CCSD(T)": 1249.5, "ZBL": 1203.2, "Kr–C": 1177.6, "Molière": 1416.5}, {"distance_Å": 0.6, "r²SCAN": 738.4, "LDA": 731.2, "PBE0": 738.3, "ωB97M-V": 740.1, "Hartree–Fock": 750.4, "MP2": 743.7, "CCSD(T)": 744.5, "ZBL": 688.8, "Kr–C": 669.4, "Molière": 853.7}, {"distance_Å": 0.7, "r²SCAN": 452.1, "LDA": 446.9, "PBE0": 452.4, "ωB97M-V": 453.9, "Hartree–Fock": 461.8, "MP2": 456.1, "CCSD(T)": 456.7, "ZBL": 415.4, "Kr–C": 400.7, "Molière": 531.9}, {"distance_Å": 0.8, "r²SCAN": 281.2, "LDA": 277.7, "PBE0": 281.9, "ωB97M-V": 283.2, "Hartree–Fock": 288.4, "MP2": 284.5, "CCSD(T)": 284.8, "ZBL": 260.4, "Kr–C": 249.3, "Molière": 339.0}, {"distance_Å": 0.9, "r²SCAN": 182.5, "LDA": 179.9, "PBE0": 183.4, "ωB97M-V": 184.4, "Hartree–Fock": 188.0, "MP2": 185.3, "CCSD(T)": 185.4, "ZBL": 168.2, "Kr–C": 159.8, "Molière": 219.6}, {"distance_Å": 1.0, "r²SCAN": 124.7, "LDA": 122.6, "PBE0": 125.4, "ωB97M-V": 126.3, "Hartree–Fock": 128.9, "MP2": 127.0, "CCSD(T)": 126.8, "ZBL": 111.3, "Kr–C": 104.8, "Molière": 144.1}, {"distance_Å": 1.1, "r²SCAN": 89.01, "LDA": 87.25, "PBE0": 89.52, "ωB97M-V": 90.32, "Hartree–Fock": 92.3, "MP2": 90.84, "CCSD(T)": 90.61, "ZBL": 75.18, "Kr–C": 69.88, "Molière": 95.55}, {"distance_Å": 1.2, "r²SCAN": 65.02, "LDA": 63.84, "PBE0": 65.51, "ωB97M-V": 66.38, "Hartree–Fock": 67.87, "MP2": 66.6, "CCSD(T)": 66.49, "ZBL": 51.71, "Kr–C": 47.24, "Molière": 63.87}, {"distance_Å": 1.3, "r²SCAN": 47.67, "LDA": 46.61, "PBE0": 48.01, "ωB97M-V": 48.79, "Hartree–Fock": 50.42, "MP2": 48.76, "CCSD(T)": 48.79, "ZBL": 36.16, "Kr–C": 32.28, "Molière": 43.0}, {"distance_Å": 1.4, "r²SCAN": 34.58, "LDA": 33.72, "PBE0": 34.92, "ωB97M-V": 35.66, "Hartree–Fock": 37.21, "MP2": 35.67, "CCSD(T)": 35.69, "ZBL": 25.66, "Kr–C": 22.25, "Molière": 29.12}, {"distance_Å": 1.5, "r²SCAN": 25.0, "LDA": 24.35, "PBE0": 25.35, "ωB97M-V": 26.06, "Hartree–Fock": 27.38, "MP2": 26.1, "CCSD(T)": 26.08, "ZBL": 18.46, "Kr–C": 15.44, "Molière": 19.82}, {"distance_Å": 1.6, "r²SCAN": 18.07, "LDA": 17.63, "PBE0": 18.45, "ωB97M-V": 19.13, "Hartree–Fock": 20.23, "MP2": 19.21, "CCSD(T)": 19.15, "ZBL": 13.45, "Kr–C": 10.77, "Molière": 13.55}, {"distance_Å": 1.8, "r²SCAN": 9.577, "LDA": 9.478, "PBE0": 10.01, "ωB97M-V": 10.67, "Hartree–Fock": 11.4, "MP2": 10.83, "CCSD(T)": 10.68, "ZBL": 7.39, "Kr–C": 5.317, "Molière": 6.405}, {"distance_Å": 2.0, "r²SCAN": 5.223, "LDA": 5.35, "PBE0": 5.69, "ωB97M-V": 6.365, "Hartree–Fock": 6.835, "MP2": 6.578, "CCSD(T)": 6.368, "ZBL": 4.221, "Kr–C": 2.662, "Molière": 3.066}, {"distance_Å": 2.2, "r²SCAN": 2.892, "LDA": 3.146, "PBE0": 3.364, "ωB97M-V": 4.065, "Hartree–Fock": 4.365, "MP2": 4.312, "CCSD(T)": 4.07, "ZBL": 2.488, "Kr–C": 1.347, "Molière": 1.482}, {"distance_Å": 2.4, "r²SCAN": 1.593, "LDA": 1.914, "PBE0": 2.049, "ωB97M-V": 2.771, "Hartree–Fock": 2.935, "MP2": 3.044, "CCSD(T)": 2.779, "ZBL": 1.505, "Kr–C": 0.688, "Molière": 0.723}, {"distance_Å": 2.6, "r²SCAN": 0.877, "LDA": 1.242, "PBE0": 1.313, "ωB97M-V": 2.039, "Hartree–Fock": 2.002, "MP2": 2.099, "CCSD(T)": 2.012, "ZBL": 0.928, "Kr–C": 0.354, "Molière": 0.355}, {"distance_Å": 2.8, "r²SCAN": 0.52, "LDA": 0.693, "PBE0": 0.85, "ωB97M-V": 1.424, "Hartree–Fock": 1.27, "MP2": 1.47, "CCSD(T)": 1.399, "ZBL": 0.582, "Kr–C": 0.183, "Molière": 0.175}, {"distance_Å": 3.0, "r²SCAN": 0.201, "LDA": 0.39, "PBE0": 0.495, "ωB97M-V": 0.939, "Hartree–Fock": 0.824, "MP2": 0.907, "CCSD(T)": 0.915, "ZBL": 0.369, "Kr–C": 0.095, "Molière": 0.087}, {"distance_Å": 3.25, "r²SCAN": -0.016, "LDA": 0.071, "PBE0": 0.293, "ωB97M-V": 0.471, "Hartree–Fock": 0.544, "MP2": 0.755, "CCSD(T)": 0.439, "ZBL": 0.212, "Kr–C": 0.042, "Molière": 0.036}, {"distance_Å": 3.5, "r²SCAN": -0.08, "LDA": -0.144, "PBE0": 0.04, "ωB97M-V": 0.202, "Hartree–Fock": 0.405, "MP2": 0.512, "CCSD(T)": 0.185, "ZBL": 0.123, "Kr–C": 0.019, "Molière": 0.015}], "closest_approach": {"about": "The turning point of a head-on collision with that energy in the centre-of-mass frame, by interpolating each method's energies.", "values": [{"energy_eV": 1, "distance_Å": {"r²SCAN": 2.554, "LDA": 2.679, "PBE0": 2.728, "ωB97M-V": 2.973, "Hartree–Fock": 2.906, "MP2": 2.946, "CCSD(T)": 2.962, "ZBL": 2.569, "Kr–C": 2.288, "Molière": 2.309}, "formulas'_errors_in_%_of_r²SCAN's_distance": {"ZBL": 0.6, "Kr–C": -10.4, "Molière": -9.6}, "of_the_methods_but_Hartree–Fock": {"spread_in_%_of_r²SCAN's_distance": 16.4, "against_ZBL": "they disagree on the sign"}}, {"energy_eV": 3, "distance_Å": {"r²SCAN": 2.188, "LDA": 2.219, "PBE0": 2.245, "ωB97M-V": 2.355, "Hartree–Fock": 2.389, "MP2": 2.408, "CCSD(T)": 2.357, "ZBL": 2.128, "Kr–C": 1.965, "Molière": 2.006}, "formulas'_errors_in_%_of_r²SCAN's_distance": {"ZBL": -2.7, "Kr–C": -10.2, "Molière": -8.3}, "of_the_methods_but_Hartree–Fock": {"spread_in_%_of_r²SCAN's_distance": 10.1, "against_ZBL": "all stop the atoms farther apart"}}, {"energy_eV": 10, "distance_Å": {"r²SCAN": 1.786, "LDA": 1.782, "PBE0": 1.8, "ωB97M-V": 1.824, "Hartree–Fock": 1.849, "MP2": 1.83, "CCSD(T)": 1.824, "ZBL": 1.697, "Kr–C": 1.621, "Molière": 1.681}, "formulas'_errors_in_%_of_r²SCAN's_distance": {"ZBL": -5.0, "Kr–C": -9.2, "Molière": -5.9}, "of_the_methods_but_Hartree–Fock": {"spread_in_%_of_r²SCAN's_distance": 2.7, "against_ZBL": "all stop the atoms farther apart"}}, {"energy_eV": 30, "distance_Å": {"r²SCAN": 1.444, "LDA": 1.436, "PBE0": 1.447, "ωB97M-V": 1.455, "Hartree–Fock": 1.47, "MP2": 1.455, "CCSD(T)": 1.455, "ZBL": 1.354, "Kr–C": 1.32, "Molière": 1.392}, "formulas'_errors_in_%_of_r²SCAN's_distance": {"ZBL": -6.2, "Kr–C": -8.6, "Molière": -3.6}, "of_the_methods_but_Hartree–Fock": {"spread_in_%_of_r²SCAN's_distance": 1.3, "against_ZBL": "all stop the atoms farther apart"}}, {"energy_eV": 100, "distance_Å": {"r²SCAN": 1.064, "LDA": 1.059, "PBE0": 1.066, "ωB97M-V": 1.069, "Hartree–Fock": 1.075, "MP2": 1.07, "CCSD(T)": 1.07, "ZBL": 1.027, "Kr–C": 1.011, "Molière": 1.089}, "formulas'_errors_in_%_of_r²SCAN's_distance": {"ZBL": -3.5, "Kr–C": -5.0, "Molière": 2.3}, "of_the_methods_but_Hartree–Fock": {"spread_in_%_of_r²SCAN's_distance": 1.1, "against_ZBL": "all stop the atoms farther apart"}}, {"energy_eV": 300, "distance_Å": {"r²SCAN": 0.786, "LDA": 0.783, "PBE0": 0.786, "ωB97M-V": 0.787, "Hartree–Fock": 0.791, "MP2": 0.788, "CCSD(T)": 0.789, "ZBL": 0.769, "Kr–C": 0.76, "Molière": 0.828}, "formulas'_errors_in_%_of_r²SCAN's_distance": {"ZBL": -2.2, "Kr–C": -3.3, "Molière": 5.3}, "of_the_methods_but_Hartree–Fock": {"spread_in_%_of_r²SCAN's_distance": 0.7, "against_ZBL": "all stop the atoms farther apart"}}, {"energy_eV": 1000, "distance_Å": {"r²SCAN": 0.54, "LDA": 0.539, "PBE0": 0.54, "ωB97M-V": 0.541, "Hartree–Fock": 0.543, "MP2": 0.541, "CCSD(T)": 0.542, "ZBL": 0.532, "Kr–C": 0.528, "Molière": 0.568}, "formulas'_errors_in_%_of_r²SCAN's_distance": {"ZBL": -1.5, "Kr–C": -2.3, "Molière": 5.1}, "of_the_methods_but_Hartree–Fock": {"spread_in_%_of_r²SCAN's_distance": 0.6, "against_ZBL": "all stop the atoms farther apart"}}, {"energy_eV": 3000, "distance_Å": {"r²SCAN": 0.3621, "LDA": 0.3615, "PBE0": 0.3621, "ωB97M-V": 0.3623, "Hartree–Fock": 0.3628, "MP2": 0.3626, "CCSD(T)": 0.3626, "ZBL": 0.3597, "Kr–C": 0.3571, "Molière": 0.369}, "formulas'_errors_in_%_of_r²SCAN's_distance": {"ZBL": -0.7, "Kr–C": -1.4, "Molière": 1.9}, "of_the_methods_but_Hartree–Fock": {"spread_in_%_of_r²SCAN's_distance": 0.3, "against_ZBL": "all stop the atoms farther apart"}}]}, "momentum_transfer_cross_section": {"about": "The classical scattering integral of 1 − cos θ over the impact area, at that energy in the centre-of-mass frame, by our own quadrature. A calculated curve counts only where it's positive, so the pair's attraction is left out. The nuclear stopping is the energy that the moving atom loses to one at rest, integrated over the impact area, and so is that area times half its loss in a head-on collision. It's for the elements' mean masses, and leaves out electronic stopping.", "values": [{"energy_eV": 100, "area_Å²": {"r²SCAN": 4.38, "LDA": 4.33, "PBE0": 4.39, "ωB97M-V": 4.41, "Hartree–Fock": 4.47, "CCSD(T)": 4.41, "ZBL": 3.93, "Kr–C": 3.8, "Molière": 4.35}, "formulas'_errors_in_%_of_r²SCAN's_area": {"ZBL": -10.4, "Kr–C": -13.3, "Molière": -0.9}, "nuclear_stopping": {"Mg on Ba": {"energy_in_the_laboratory_eV": 118, "eV_Å²": {"r²SCAN": 132.0, "ZBL": 118.0}}, "Ba on Mg": {"energy_in_the_laboratory_eV": 665, "eV_Å²": {"r²SCAN": 745.0, "ZBL": 668.0}}}}, {"energy_eV": 300, "area_Å²": {"r²SCAN": 2.39, "LDA": 2.37, "PBE0": 2.4, "ωB97M-V": 2.4, "Hartree–Fock": 2.43, "CCSD(T)": 2.41, "ZBL": 2.27, "Kr–C": 2.22, "Molière": 2.62}, "formulas'_errors_in_%_of_r²SCAN's_area": {"ZBL": -4.9, "Kr–C": -7.1, "Molière": 9.5}, "nuclear_stopping": {"Mg on Ba": {"energy_in_the_laboratory_eV": 353, "eV_Å²": {"r²SCAN": 216.0, "ZBL": 205.0}}, "Ba on Mg": {"energy_in_the_laboratory_eV": 1995, "eV_Å²": {"r²SCAN": 1220.0, "ZBL": 1160.0}}}}, {"energy_eV": 1000, "area_Å²": {"r²SCAN": 1.19, "LDA": 1.18, "PBE0": 1.19, "ωB97M-V": 1.19, "Hartree–Fock": 1.2, "CCSD(T)": 1.19, "ZBL": 1.14, "Kr–C": 1.12, "Molière": 1.32}, "formulas'_errors_in_%_of_r²SCAN's_area": {"ZBL": -4.2, "Kr–C": -5.8, "Molière": 11.0}, "nuclear_stopping": {"Mg on Ba": {"energy_in_the_laboratory_eV": 1177, "eV_Å²": {"r²SCAN": 357.0, "ZBL": 342.0}}, "Ba on Mg": {"energy_in_the_laboratory_eV": 6650, "eV_Å²": {"r²SCAN": 2020.0, "ZBL": 1930.0}}}}, {"energy_eV": 3000, "area_Å²": {"r²SCAN": 0.557, "LDA": 0.555, "PBE0": 0.557, "ωB97M-V": 0.558, "Hartree–Fock": 0.56, "CCSD(T)": 0.559, "ZBL": 0.547, "Kr–C": 0.54, "Molière": 0.603}, "formulas'_errors_in_%_of_r²SCAN's_area": {"ZBL": -1.8, "Kr–C": -3.1, "Molière": 8.3}, "nuclear_stopping": {"Mg on Ba": {"energy_in_the_laboratory_eV": 3531, "eV_Å²": {"r²SCAN": 503.0, "ZBL": 494.0}}, "Ba on Mg": {"energy_in_the_laboratory_eV": 19950, "eV_Å²": {"r²SCAN": 2840.0, "ZBL": 2790.0}}}}]}, "electronic_states": {"about": "In r²SCAN. The screening is the energy as a share of the bare nuclei's repulsion. The spin is the excess of electrons with one spin over those with the other, or 2S. Where S² is well over S(S + 1), the determinant mixes several spin states, and its spin needn't be the true ground state's. Other methods' spins are given where their lowest configuration's differs. A dipole is positive if the second atom's end is. The next configuration's energy is over the lowest's, and is given only where one that was run lies within 1 eV. It has to differ in its numbers of σ, π, δ or φ electrons, or of doubly filled orbitals.", "values": [{"distance_Å": 0.2, "screening": 0.238, "electrons": "27 σ, 28 π, 12 δ, 1 φ", "spin": 2, "S²": 2.0, "highest_filled_level_eV": -2.38, "dipole_D": -1.46, "next_configuration_eV": 0.25, "starts_tried": 15}, {"distance_Å": 0.25, "screening": 0.184, "electrons": "27 σ, 29 π, 12 δ", "spin": 2, "S²": 2.0, "highest_filled_level_eV": -2.7, "dipole_D": -0.94, "next_configuration_eV": 0.21, "starts_tried": 19}, {"distance_Å": 0.3, "screening": 0.147, "electrons": "26 σ, 30 π, 12 δ", "spin": 2, "S²": 2.0, "highest_filled_level_eV": -2.31, "dipole_D": -4.08, "next_configuration_eV": 0.15, "starts_tried": 19}, {"distance_Å": 0.35, "screening": 0.118, "electrons": "26 σ, 30 π, 12 δ", "spin": 2, "S²": 2.01, "highest_filled_level_eV": -2.5, "dipole_D": -3.67, "next_configuration_eV": 0.55, "starts_tried": 16}, {"distance_Å": 0.4, "screening": 0.0952, "electrons": "26 σ, 30 π, 12 δ", "spin": 2, "S²": 2.01, "highest_filled_level_eV": -2.72, "dipole_D": -3.13, "next_configuration_eV": 0.46, "starts_tried": 18}, {"distance_Å": 0.45, "screening": 0.0775, "electrons": "27 σ, 29 π, 12 δ", "spin": 2, "S²": 2.01, "highest_filled_level_eV": -2.52, "dipole_D": -1.44, "spin_in_other_methods": {"LDA": 0, "Hartree–Fock": 4}, "next_configuration_eV": 0.38, "starts_tried": 21}, {"distance_Å": 0.5, "screening": 0.0641, "electrons": "28 σ, 29 π, 11 δ", "spin": 2, "S²": 2.03, "highest_filled_level_eV": -2.6, "dipole_D": -0.17, "spin_in_other_methods": {"Hartree–Fock": 4}, "next_configuration_eV": 0.39, "starts_tried": 23}, {"distance_Å": 0.6, "screening": 0.0458, "electrons": "30 σ, 28 π, 10 δ", "spin": 2, "S²": 2.01, "highest_filled_level_eV": -3.31, "dipole_D": 4.41, "next_configuration_eV": 0.78, "starts_tried": 24}, {"distance_Å": 0.7, "screening": 0.0327, "electrons": "30 σ, 29 π, 9 δ", "spin": 2, "S²": 2.23, "highest_filled_level_eV": -3.44, "dipole_D": 4.2, "next_configuration_eV": 0.31, "starts_tried": 25}, {"distance_Å": 0.8, "screening": 0.0233, "electrons": "29 σ, 30 π, 9 δ", "spin": 4, "S²": 6.01, "highest_filled_level_eV": -3.14, "dipole_D": 3.35, "spin_in_other_methods": {"LDA": 2, "ωB97M-V": 2, "MP2": 2, "CCSD(T)": 2}, "next_configuration_eV": 0.12, "starts_tried": 26}, {"distance_Å": 0.9, "screening": 0.017, "electrons": "29 σ, 30 π, 9 δ", "spin": 4, "S²": 6.0, "highest_filled_level_eV": -3.12, "dipole_D": 4.48, "spin_in_other_methods": {"LDA": 2, "ωB97M-V": 2, "CCSD(T)": 2}, "next_configuration_eV": 0.15, "starts_tried": 25}, {"distance_Å": 1.0, "screening": 0.0129, "electrons": "29 σ, 30 π, 9 δ", "spin": 4, "S²": 6.0, "highest_filled_level_eV": -3.06, "dipole_D": 4.98, "spin_in_other_methods": {"LDA": 2, "PBE0": 2, "ωB97M-V": 2, "MP2": 2, "CCSD(T)": 2}, "next_configuration_eV": 0.12, "starts_tried": 25}, {"distance_Å": 1.1, "screening": 0.0101, "electrons": "30 σ, 29 π, 9 δ", "spin": 2, "S²": 2.38, "highest_filled_level_eV": -3.23, "dipole_D": 5.12, "spin_in_other_methods": {"Hartree–Fock": 4}, "next_configuration_eV": 0.01, "starts_tried": 32}, {"distance_Å": 1.2, "screening": 0.00806, "electrons": "30 σ, 29 π, 9 δ", "spin": 2, "S²": 2.19, "highest_filled_level_eV": -3.2, "dipole_D": 4.93, "spin_in_other_methods": {"Hartree–Fock": 4}, "next_configuration_eV": 0.15, "starts_tried": 24}, {"distance_Å": 1.3, "screening": 0.0064, "electrons": "30 σ, 30 π, 8 δ", "spin": 2, "S²": 2.05, "highest_filled_level_eV": -3.4, "dipole_D": 4.74, "spin_in_other_methods": {"Hartree–Fock": 4}, "next_configuration_eV": 0.17, "starts_tried": 18}, {"distance_Å": 1.4, "screening": 0.005, "electrons": "30 σ, 30 π, 8 δ", "spin": 2, "S²": 2.05, "highest_filled_level_eV": -3.38, "dipole_D": 4.81, "next_configuration_eV": 0.6, "starts_tried": 19}, {"distance_Å": 1.5, "screening": 0.00388, "electrons": "30 σ, 30 π, 8 δ", "spin": 2, "S²": 2.06, "highest_filled_level_eV": -3.41, "dipole_D": 5.02, "starts_tried": 19}, {"distance_Å": 1.6, "screening": 0.00299, "electrons": "30 σ, 30 π, 8 δ", "spin": 2, "S²": 2.06, "highest_filled_level_eV": -3.43, "dipole_D": 5.3, "starts_tried": 19}, {"distance_Å": 1.8, "screening": 0.00178, "electrons": "30 σ, 30 π, 8 δ", "spin": 2, "S²": 2.08, "highest_filled_level_eV": -3.43, "dipole_D": 5.82, "starts_tried": 19}, {"distance_Å": 2.0, "screening": 0.00108, "electrons": "30 σ, 30 π, 8 δ", "spin": 2, "S²": 2.11, "highest_filled_level_eV": -3.28, "dipole_D": 6.17, "next_configuration_eV": 0.99, "starts_tried": 18}, {"distance_Å": 2.2, "screening": 0.000658, "electrons": "30 σ, 30 π, 8 δ", "spin": 2, "S²": 2.12, "highest_filled_level_eV": -3.03, "dipole_D": 6.41, "next_configuration_eV": 0.81, "starts_tried": 17}, {"distance_Å": 2.4, "screening": 0.000395, "electrons": "30 σ, 30 π, 8 δ", "spin": 2, "S²": 2.13, "highest_filled_level_eV": -2.76, "dipole_D": 6.63, "next_configuration_eV": 0.57, "starts_tried": 17}, {"distance_Å": 2.6, "screening": 0.000236, "electrons": "30 σ, 30 π, 8 δ", "spin": 2, "S²": 2.13, "highest_filled_level_eV": -2.53, "dipole_D": 6.88, "spin_in_other_methods": {"Hartree–Fock": 0}, "next_configuration_eV": 0.32, "starts_tried": 16}, {"distance_Å": 2.8, "screening": 0.00015, "electrons": "30 σ, 30 π, 8 δ", "spin": 2, "S²": 2.13, "highest_filled_level_eV": -2.36, "dipole_D": 7.12, "spin_in_other_methods": {"Hartree–Fock": 0}, "next_configuration_eV": 0.05, "starts_tried": 17}, {"distance_Å": 3.0, "screening": 6.23e-05, "electrons": "31 σ, 29 π, 8 δ", "spin": 2, "S²": 2.03, "highest_filled_level_eV": -2.88, "dipole_D": 1.94, "spin_in_other_methods": {"ωB97M-V": 0, "Hartree–Fock": 0, "MP2": 0, "CCSD(T)": 0}, "next_configuration_eV": 0.19, "starts_tried": 18}, {"distance_Å": 3.25, "screening": -5.21e-06, "electrons": "31 σ, 29 π, 8 δ", "spin": 2, "S²": 2.03, "highest_filled_level_eV": -2.7, "dipole_D": 2.35, "spin_in_other_methods": {"LDA": 0, "PBE0": 0, "ωB97M-V": 0, "Hartree–Fock": 0, "MP2": 0, "CCSD(T)": 0}, "next_configuration_eV": 0.17, "starts_tried": 19}, {"distance_Å": 3.5, "screening": -2.89e-05, "electrons": "32 σ, 28 π, 8 δ", "spin": 0, "S²": 0.65, "highest_filled_level_eV": -2.93, "dipole_D": 1.11, "next_configuration_eV": 0.02, "starts_tried": 18}]}, "convergence_with_the_basis": [{"distance_Å": 0.35, "r²SCAN_eV": {"double_zeta": 3314.9, "triple_zeta": 3272.5, "quadruple_zeta": 3260.1}, "triple_over_quadruple_in_%": 0.4}, {"distance_Å": 0.8, "r²SCAN_eV": {"double_zeta": 285.2, "triple_zeta": 281.2, "quadruple_zeta": 280.8}, "triple_over_quadruple_in_%": 0.2}, {"distance_Å": 1.4, "r²SCAN_eV": {"double_zeta": 34.83, "triple_zeta": 34.58, "quadruple_zeta": 34.52}, "triple_over_quadruple_in_%": 0.2}, {"distance_Å": 2.2, "r²SCAN_eV": {"double_zeta": 3.008, "triple_zeta": 2.892, "quadruple_zeta": 2.874}, "triple_over_quadruple_in_%": 0.6}], "against_VASP": {"about": "How close VASP's PAW files can come. These are other runs than those above: r²SCAN without spin and with Fermi smearing of 0.3 eV, for the pair and its atoms, so that both codes treat spin and occupations alike. The values are free energies. VASP had its PBE-made files, a cubic box of 11 Å and the stated cutoff. Its error is against PySCF with all electrons, and includes those of its frozen cores, its overlapping spheres, its cutoff and its box, and that of PySCF's basis. The box's reached 3.5% in tests with Cs, at 3 eV. VASP's error is given as a percentage only where the all-electron repulsion is over 3 eV. A null is a run that didn't converge or finish, as VASP's may not where its spheres overlap far.", "values": [{"distance_Å": 0.9, "all_electrons_eV": 182.8, "VASP_eV": {"Mg and Ba_sv at 400 eV": 126.5, "Mg_pv and Ba_sv at 500 eV": 243.0, "Mg_sv_GW and Ba_sv_GW at 900 eV": 196.0}, "error_in_%": {"Mg and Ba_sv at 400 eV": -30.8, "Mg_pv and Ba_sv at 500 eV": 32.9, "Mg_sv_GW and Ba_sv_GW at 900 eV": 7.2}}, {"distance_Å": 1.0, "all_electrons_eV": 124.9, "VASP_eV": {"Mg and Ba_sv at 400 eV": 101.9, "Mg_pv and Ba_sv at 500 eV": 174.5, "Mg_sv_GW and Ba_sv_GW at 900 eV": 131.8}, "error_in_%": {"Mg and Ba_sv at 400 eV": -18.4, "Mg_pv and Ba_sv at 500 eV": 39.8, "Mg_sv_GW and Ba_sv_GW at 900 eV": 5.6}}, {"distance_Å": 1.1, "all_electrons_eV": 88.99, "VASP_eV": {"Mg and Ba_sv at 400 eV": 81.55, "Mg_pv and Ba_sv at 500 eV": 124.0, "Mg_sv_GW and Ba_sv_GW at 900 eV": 91.68}, "error_in_%": {"Mg and Ba_sv at 400 eV": -8.4, "Mg_pv and Ba_sv at 500 eV": 39.3, "Mg_sv_GW and Ba_sv_GW at 900 eV": 3.0}}, {"distance_Å": 1.2, "all_electrons_eV": 65.01, "VASP_eV": {"Mg and Ba_sv at 400 eV": 63.65, "Mg_pv and Ba_sv at 500 eV": 86.31, "Mg_sv_GW and Ba_sv_GW at 900 eV": 65.89}, "error_in_%": {"Mg and Ba_sv at 400 eV": -2.1, "Mg_pv and Ba_sv at 500 eV": 32.8, "Mg_sv_GW and Ba_sv_GW at 900 eV": 1.3}}, {"distance_Å": 1.3, "all_electrons_eV": 47.7, "VASP_eV": {"Mg and Ba_sv at 400 eV": 48.25, "Mg_pv and Ba_sv at 500 eV": 59.2, "Mg_sv_GW and Ba_sv_GW at 900 eV": 48.08}, "error_in_%": {"Mg and Ba_sv at 400 eV": 1.1, "Mg_pv and Ba_sv at 500 eV": 24.1, "Mg_sv_GW and Ba_sv_GW at 900 eV": 0.8}}, {"distance_Å": 1.4, "all_electrons_eV": 34.78, "VASP_eV": {"Mg and Ba_sv at 400 eV": 35.81, "Mg_pv and Ba_sv at 500 eV": 40.49, "Mg_sv_GW and Ba_sv_GW at 900 eV": 35.05}, "error_in_%": {"Mg and Ba_sv at 400 eV": 3.0, "Mg_pv and Ba_sv at 500 eV": 16.4, "Mg_sv_GW and Ba_sv_GW at 900 eV": 0.8}}, {"distance_Å": 1.5, "all_electrons_eV": 25.25, "VASP_eV": {"Mg and Ba_sv at 400 eV": 26.29, "Mg_pv and Ba_sv at 500 eV": 27.99, "Mg_sv_GW and Ba_sv_GW at 900 eV": 25.47}, "error_in_%": {"Mg and Ba_sv at 400 eV": 4.1, "Mg_pv and Ba_sv at 500 eV": 10.8, "Mg_sv_GW and Ba_sv_GW at 900 eV": 0.8}}, {"distance_Å": 1.6, "all_electrons_eV": 18.34, "VASP_eV": {"Mg and Ba_sv at 400 eV": 19.21, "Mg_pv and Ba_sv at 500 eV": 19.69, "Mg_sv_GW and Ba_sv_GW at 900 eV": 18.5}, "error_in_%": {"Mg and Ba_sv at 400 eV": 4.7, "Mg_pv and Ba_sv at 500 eV": 7.4, "Mg_sv_GW and Ba_sv_GW at 900 eV": 0.9}}, {"distance_Å": 1.8, "all_electrons_eV": 9.86, "VASP_eV": {"Mg and Ba_sv at 400 eV": 10.34, "Mg_pv and Ba_sv at 500 eV": 10.32, "Mg_sv_GW and Ba_sv_GW at 900 eV": 9.949}, "error_in_%": {"Mg and Ba_sv at 400 eV": 4.9, "Mg_pv and Ba_sv at 500 eV": 4.7, "Mg_sv_GW and Ba_sv_GW at 900 eV": 0.9}}, {"distance_Å": 2.0, "all_electrons_eV": 5.496, "VASP_eV": {"Mg and Ba_sv at 400 eV": 5.736, "Mg_pv and Ba_sv at 500 eV": 5.735, "Mg_sv_GW and Ba_sv_GW at 900 eV": 5.566}, "error_in_%": {"Mg and Ba_sv at 400 eV": 4.4, "Mg_pv and Ba_sv at 500 eV": 4.3, "Mg_sv_GW and Ba_sv_GW at 900 eV": 1.3}}]}, "notes_on_the_results": {"doubts": ["At 0.45, 3.25, 3.5 Å a coupled-cluster amplitude is over 0.25, so one determinant describes the pair poorly, and MP2 and CCSD(T) are less sure there."]}, "run_times": ["a free atom's levels in PySCF, in r²SCAN and then Hartree–Fock, to choose its frozen core, 2 runs (1 atoms): 2 to 6 s each on 16 vCPUs (AMD EPYC).", "all-electron runs of a free atom in PySCF: a search of its configurations in r²SCAN, and then LDA, PBE0, ωB97M-V, Hartree–Fock, MP2 and CCSD(T), 2 runs (1 atoms): 10 to 74 s each on 16 vCPUs (AMD EPYC, Intel Xeon).", "all-electron runs of the pair at each distance in PySCF: a search of its configurations in r²SCAN, and then LDA, PBE0, ωB97M-V, Hartree–Fock, MP2 and CCSD(T) (2 atoms): 5,973 s on 32 vCPUs (AMD EPYC).", "a search of the pair's configurations, in all-electron Hartree–Fock in PySCF (2 atoms): 1,828 s on 16 vCPUs (Intel Xeon).", "all-electron r²SCAN single points without spin in PySCF, of the pair and its atoms (2 atoms): 116 s on 16 vCPUs (AMD EPYC)."]}